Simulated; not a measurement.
{"material": "amorphous SiO₂/largely crystalline HfO₂ with an oxide layer of Be", "family": "dipole layers between amorphous silica and largely crystalline hafnia", "design": {"dopant": "Be", "codopant": null, "share": 50}, "added_cations_1e14_per_cm2": {"Be": 7.26}, "method": "Learned potentials made this structure. NEP89 quenched the two films, and PET-MAD relaxed them, and then, with every mass set to 25 u, melted the middle of the stack at 5000 K, held it at 3200 K for 4.5 ps, cooled it to 1400 K in 9 ps and then to 100 K, and relaxed it. r²SCAN at 500 eV (PAW, Γ point, dipole correction) then relaxed it for up to 12 steps, towards 0.12 eV/Å. Atoms tagged 0 stayed where the potentials put them, and those tagged 2 moved as one body. The undoped stacks' and crystalline oxides' values were calculated beforehand in the DFT code, with the same PAW files. A threshold shift is the vacuum step of a blank, which is the same stack with a layer of HfO₂, less this stack's.", "check_against_measurements": "This method missed its check: for six elements, differences between mean shifts were 0.32 V off, where 0.25 was allowed and predicting no change gives 0.44. That supports a large change's direction, and not its size. The other quantities are unchecked. No measured shift was compared for Be.", "limits": "There is no silicon channel, gate metal or fixed charge, and the layer was put at the interface by hand. The potentials have no explicit long-range electrostatics. PET-MAD's energies favour large dipoles more than r²SCAN's do, so it probably exaggerates differences between layers. The slab's free faces can set its gap. The melt's height is fixed by an assumed volume for each oxide, which the added thickness mostly repeats.", "note": "This is one small glass. Its step scatters from glass to glass by 0.6 to 1.2 V, depending on the layer, so only the mean of many is a prediction. A state's shares are as the DFT code divides it among the atoms, and another division would give other shares.", "zero_of_the_shifts": "The blank only adds HfO₂ to HfO₂, which should shift nothing, yet its vacuum step lies 0.26 ± 0.05 V from that of the stack with no layer, for an unknown cause. So the zero of these shifts is unsure by about that much, and those from the blank were mostly more negative than the measured ones.", "threshold_shift_of_all_cells_V": {"mean": 0.151, "standard_error": 0.078, "cells": 127, "mean_from_the_stack_with_no_layer": 0.411}, "r2SCAN": {"vacuum_step_hafnia_less_silica_eV": -3.619, "slab_gap_eV": 2.682, "highest_filled_state_shares": {"O": 0.94, "Si": 0.03, "Hf": 0.0, "Be": 0.03}, "lowest_empty_state_shares": {"O": 0.4, "Si": 0.0, "Hf": 0.6, "Be": 0.0}, "threshold_shift_V": 1.233, "largest_force_left_eV_per_angstrom": 0.115, "dopants": {"Be": {"effective_coordination_number": 3.02, "oxygen_bond_angstrom": 1.556, "share_of_its_oxygens_on_Si": 0.58, "share_of_its_oxygens_on_Hf": 0.58}}, "Si_O_Si_bridges": 41, "oxygens_on_one_Si": 14, "O_O_bonds": 0}, "structure_from_the_learned_potentials": {"cell_angstrom": [10.5, 10.5, 28.0], "elements": "O Si Si Si O O O Si O O O Si Si O Si O Si Si Si O Si O O Si O O O Si Si O O O O O Si O O Si O O Si O O O O Si O O Si O O O O Si O Si O O O Si Si O O Si O O O O O O O O Hf O O Hf O O O O Hf O O Hf Hf O Hf O O O Hf O Hf O O O O O Hf O Hf O O O Hf O O Hf O O Hf Hf O O Hf O O O O Hf Hf O O O O Hf O Hf O O Hf O O O Hf O O O Hf O Hf O O Hf O Be Be O Be O Be O O O O Be Be Be Be O", "tags": "1110001111100100011011100101100111000101100000110010101100000111001000012121221112122112221111122121211122121111212222112211112222121122222211211111111111111111", "positions_angstrom": [[5.207, 3.852, 12.756], [3.925, 4.133, 11.695], [6.332, 7.437, 9.375], [1.159, 3.825, 6.154], [6.919, 7.622, 6.17], [6.469, 1.469, 6.391], [10.13, 3.918, 9.983], [9.506, 2.539, 10.618], [9.483, 9.842, 13.064], [7.784, 10.319, 11.178], [5.446, 8.646, 10.072], [8.874, 3.632, 6.48], [10.361, 4.846, 8.655], [1.611, 10.128, 13.424], [3.841, 4.795, 5.958], [1.033, 4.197, 7.741], [7.846, 0.888, 7.069], [7.253, 0.948, 10.16], [4.634, 10.045, 10.125], [4.77, 3.497, 5.559], [10.284, 3.312, 13.375], [9.939, 1.14, 9.961], [2.668, 8.076, 12.156], [8.081, 8.376, 7.054], [1.217, 0.791, 8.391], [10.079, 2.364, 12.118], [1.856, 8.238, 7.572], [0.14, 9.967, 14.137], [0.469, 10.489, 9.562], [8.982, 2.022, 6.773], [10.392, 9.069, 9.023], [6.66, 6.474, 10.585], [3.688, 5.738, 11.848], [8.848, 3.418, 14.153], [2.26, 1.358, 7.288], [3.602, 4.779, 7.557], [3.718, 9.927, 8.781], [7.945, 9.529, 12.59], [2.317, 4.683, 5.366], [7.87, 2.42, 10.576], [5.013, 3.949, 14.366], [7.567, 8.204, 8.613], [1.594, 2.268, 6.139], [10.159, 4.002, 5.528], [4.715, 6.122, 5.636], [6.066, 3.047, 6.442], [2.738, 3.241, 12.31], [5.629, 0.833, 10.103], [0.318, 7.854, 8.047], [0.245, 6.421, 8.821], [1.3, 10.043, 10.856], [8.157, 9.908, 6.512], [6.79, 9.918, 13.65], [4.162, 3.597, 8.499], [7.172, 0.092, 16.942], [3.789, 7.064, 12.776], [7.372, 3.883, 5.918], [3.384, 2.216, 8.1], [7.768, 0.681, 8.654], [3.17, 9.232, 7.405], [5.41, 7.195, 6.646], [4.135, 3.854, 10.1], [0.342, 4.75, 12.959], [2.336, 9.65, 12.007], [5.585, 6.609, 8.161], [2.811, 0.039, 6.512], [3.753, 10.278, 11.488], [9.612, 7.793, 6.926], [8.996, 4.578, 7.802], [4.389, 8.449, 6.714], [5.712, 3.369, 8.014], [5.331, 7.65, 12.784], [4.279, 0.047, 22.206], [5.253, 6.845, 17.377], [5.751, 0.048, 20.821], [3.17, 0.156, 18.43], [2.986, 8.805, 22.578], [8.271, 7.047, 20.626], [7.217, 3.454, 16.934], [7.151, 8.705, 18.811], [0.726, 5.33, 17.243], [8.274, 3.548, 20.628], [9.635, 5.27, 18.722], [4.279, 3.548, 22.208], [6.863, 5.301, 21.112], [1.668, 0.187, 16.99], [8.076, 4.682, 15.412], [5.746, 7.049, 20.819], [0.18, 1.798, 22.629], [0.179, 8.799, 22.631], [3.072, 3.495, 18.592], [7.07, 5.342, 18.983], [8.522, 3.499, 18.452], [4.603, 0.066, 16.835], [2.107, 7.142, 17.134], [3.026, 0.049, 20.62], [5.427, 8.797, 22.634], [1.872, 8.929, 18.975], [9.531, 3.548, 22.209], [7.586, 6.38, 16.68], [1.612, 5.302, 21.107], [1.98, 1.778, 19.056], [9.628, 1.696, 18.002], [1.215, 5.625, 15.27], [1.616, 1.8, 21.105], [0.495, 7.051, 20.816], [9.754, 3.888, 16.645], [6.866, 1.798, 21.114], [5.988, 8.073, 15.381], [7.175, 1.822, 18.961], [5.912, 1.755, 16.911], [8.492, 6.949, 18.41], [5.751, 3.549, 20.822], [4.387, 5.058, 18.642], [1.615, 8.8, 21.104], [0.5, 0.05, 20.815], [0.177, 5.3, 22.631], [5.424, 5.299, 22.634], [10.042, 7.06, 16.966], [3.45, 6.996, 18.562], [9.529, 7.049, 22.208], [8.277, 0.042, 20.628], [4.328, 8.853, 18.622], [9.664, 9.061, 18.305], [6.034, 5.148, 14.984], [8.402, 0.108, 18.531], [3.024, 3.55, 20.624], [9.534, 0.046, 22.208], [8.237, 5.301, 22.582], [8.24, 1.8, 22.583], [0.505, 1.977, 16.412], [2.984, 5.304, 22.578], [0.16, 8.622, 15.149], [1.886, 5.317, 18.963], [6.864, 8.799, 21.112], [3.019, 7.058, 20.622], [0.498, 3.551, 20.816], [2.987, 1.801, 22.577], [4.276, 7.05, 22.207], [5.427, 1.798, 22.634], [0.836, 8.779, 17.233], [1.815, 3.514, 17.022], [8.237, 8.798, 22.584], [5.794, 8.975, 17.167], [9.289, 6.156, 14.634], [2.33, 3.354, 13.747], [9.795, 7.347, 15.423], [4.435, 2.077, 18.238], [6.073, 6.595, 15.917], [7.825, 7.932, 12.465], [2.689, 5.631, 14.813], [3.43, 6.803, 14.316], [10.257, 0.617, 15.225], [0.988, 2.764, 14.432], [3.392, 4.208, 14.666], [6.625, 7.225, 11.896], [6.081, 8.586, 13.898], [5.748, 5.6, 18.232], [0.176, 5.635, 14.129], [5.368, 2.608, 15.216]]}, "structure_after_r2SCAN": {"cell_angstrom": [10.5, 10.5, 28.0], "elements": "O Si Si Si O O O Si O O O Si Si O Si O Si Si Si O Si O O Si O O O Si Si O O O O O Si O O Si O O Si O O O O Si O O Si O O O O Si O Si O O O Si Si O O Si O O O O O O O O Hf O O Hf O O O O Hf O O Hf Hf O Hf O O O Hf O Hf O O O O O Hf O Hf O O O Hf O O Hf O O Hf Hf O O Hf O O O O Hf Hf O O O O Hf O Hf O O Hf O O O Hf O O O Hf O Hf O O Hf O Be Be O Be O Be O O O O Be Be Be Be O", "tags": "1110001111100100011011100101100111000101100000110010101100000111001000012121221112122112221111122121211122121111212222112211112222121122222211211111111111111111", "positions_angstrom": [[5.33, 4.046, 12.688], [4.013, 4.265, 11.653], [6.334, 7.446, 9.36], [1.159, 3.825, 6.154], [6.919, 7.622, 6.17], [6.469, 1.469, 6.391], [10.153, 3.919, 9.985], [9.535, 2.543, 10.61], [9.538, 9.977, 13.028], [7.802, 10.346, 11.137], [5.469, 8.677, 10.052], [8.874, 3.632, 6.48], [10.361, 4.846, 8.655], [1.688, 10.316, 13.361], [3.841, 4.795, 5.958], [1.033, 4.197, 7.741], [7.846, 0.888, 7.069], [7.266, 0.99, 10.141], [4.668, 10.08, 10.084], [4.77, 3.497, 5.559], [10.414, 3.436, 13.274], [9.945, 1.128, 9.985], [2.68, 8.171, 12.211], [8.081, 8.376, 7.054], [1.217, 0.791, 8.391], [10.169, 2.402, 12.102], [1.856, 8.238, 7.572], [0.224, 10.134, 14.056], [0.47, 10.487, 9.546], [8.982, 2.022, 6.773], [10.392, 9.069, 9.023], [6.696, 6.529, 10.601], [3.736, 5.867, 11.796], [8.992, 3.55, 14.09], [2.26, 1.358, 7.288], [3.602, 4.779, 7.557], [3.718, 9.927, 8.781], [7.998, 9.645, 12.572], [2.317, 4.683, 5.366], [7.9, 2.442, 10.597], [5.174, 4.107, 14.292], [7.567, 8.204, 8.613], [1.594, 2.268, 6.139], [10.159, 4.002, 5.528], [4.715, 6.122, 5.636], [6.066, 3.047, 6.442], [2.868, 3.357, 12.322], [5.644, 0.881, 10.082], [0.318, 7.854, 8.047], [0.245, 6.421, 8.821], [1.335, 10.048, 10.821], [8.157, 9.908, 6.512], [6.848, 10.079, 13.615], [4.162, 3.597, 8.499], [7.394, 0.246, 16.82], [3.866, 7.185, 12.73], [7.372, 3.883, 5.918], [3.384, 2.216, 8.1], [7.768, 0.681, 8.654], [3.17, 9.232, 7.405], [5.41, 7.195, 6.646], [4.171, 3.913, 10.086], [0.42, 4.875, 12.823], [2.386, 9.74, 11.967], [5.585, 6.609, 8.161], [2.811, 0.039, 6.512], [3.805, 10.33, 11.459], [9.612, 7.793, 6.926], [8.996, 4.578, 7.802], [4.389, 8.449, 6.714], [5.712, 3.369, 8.014], [5.384, 7.801, 12.716], [4.54, 0.209, 22.083], [5.465, 7.001, 17.3], [6.012, 0.21, 20.698], [3.397, 0.319, 18.278], [3.247, 8.966, 22.455], [8.532, 7.208, 20.503], [7.399, 3.625, 16.841], [7.382, 8.871, 18.703], [0.919, 5.472, 17.131], [8.535, 3.709, 20.504], [9.851, 5.436, 18.616], [4.54, 3.71, 22.085], [7.124, 5.462, 20.989], [1.886, 0.341, 16.863], [8.246, 4.851, 15.294], [6.007, 7.21, 20.695], [0.441, 1.959, 22.506], [0.44, 8.961, 22.508], [3.289, 3.653, 18.462], [7.289, 5.51, 18.871], [8.73, 3.664, 18.328], [4.819, 0.226, 16.706], [2.323, 7.279, 16.996], [3.286, 0.21, 20.497], [5.688, 8.958, 22.511], [2.105, 9.066, 18.845], [9.792, 3.709, 22.086], [7.784, 6.572, 16.573], [1.873, 5.464, 20.984], [2.214, 1.932, 18.942], [9.837, 1.862, 17.91], [1.353, 5.739, 15.138], [1.877, 1.961, 20.982], [0.756, 7.213, 20.693], [9.928, 4.051, 16.549], [7.127, 1.96, 20.991], [6.128, 8.206, 15.286], [7.395, 1.972, 18.851], [6.137, 1.913, 16.78], [8.708, 7.112, 18.28], [6.012, 3.71, 20.698], [4.607, 5.198, 18.524], [1.876, 8.962, 20.981], [0.761, 0.211, 20.692], [0.438, 5.461, 22.508], [5.685, 5.461, 22.511], [10.255, 7.212, 16.859], [3.662, 7.159, 18.43], [9.79, 7.21, 22.085], [8.538, 0.204, 20.505], [4.548, 9.02, 18.491], [9.9, 9.242, 18.171], [6.186, 5.304, 14.927], [8.624, 0.267, 18.401], [3.284, 3.712, 20.501], [9.794, 0.207, 22.084], [8.498, 5.462, 22.459], [8.501, 1.962, 22.46], [0.684, 2.132, 16.306], [3.244, 5.466, 22.454], [0.299, 8.789, 15.058], [2.11, 5.481, 18.848], [7.125, 8.96, 20.988], [3.28, 7.219, 20.499], [0.759, 3.712, 20.693], [3.248, 1.963, 22.454], [4.537, 7.212, 22.084], [5.688, 1.96, 22.511], [1.059, 8.929, 17.091], [2.001, 3.665, 16.927], [8.498, 8.959, 22.461], [6.014, 9.143, 17.038], [9.455, 6.32, 14.529], [2.499, 3.454, 13.75], [9.974, 7.497, 15.322], [4.651, 2.24, 18.096], [6.249, 6.746, 15.83], [7.858, 8.039, 12.525], [2.844, 5.733, 14.761], [3.598, 6.892, 14.285], [10.369, 0.772, 15.174], [1.119, 2.922, 14.363], [3.561, 4.314, 14.665], [6.684, 7.343, 11.86], [6.18, 8.711, 13.803], [5.961, 5.749, 18.123], [0.313, 5.78, 13.981], [5.583, 2.754, 15.1]]}, "run_times": ["melt and quench of 2 cells with the learned potential PET-MAD, 64 runs (160 atoms): 2,552 to 5,423 s each on 4 vCPUs (AMD EPYC, Intel Xeon).", "r²SCAN relaxation, 127 runs (160 atoms): 100 to 763 s each on 16 vCPUs (AMD EPYC, Intel Xeon).", "HSE06 single point, 4 runs (160 atoms): 381 to 795 s each on 16 vCPUs (AMD EPYC, Intel Xeon)."]}